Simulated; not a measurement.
{"formula": "Sc8PTe4S3", "space_group": "R-3m", "property": "electric field gradients and quadrupole couplings", "method": {"name": "r²SCAN", "program": "dft", "known_error": "In our tests on 74 crystals, 83 quadrupole couplings of various elements lay typically 10% from the measured ones, and within 25% four times in five, though small ones can be far off."}, "notes": ["The gradients are for atoms at rest. Vzz is the tensor's principal value of largest size. A coupling is the size of eQVzz/h, for the isotope's tabulated quadrupole moment Q (Stone, IAEA, INDC(NDS)-0833, 2021). A site's number counts its element's sites in the structure's order.", "Spin–orbit coupling is left out, which can move the gradients at and beside Te. In our tests it moved some heavy elements' by next to nothing, and Bi's in Bi₂Se₃ by over half."], "caution": "Some of these results are doubtful; see the notes after them.", "structure": {"cell": {"a": 7.753, "c": 19.781}, "sites": [["Sc", "6c", 0, 0, 0.2668], ["Sc", "18h", 0.1648, 0.8352, 0.0668], ["P", "3a", 0, 0, 0], ["Te", "3b", 0, 0, 0.5], ["Te", "9d", 0.5, 0, 0.5], ["S", "9e", 0.5, 0, 0]], "relaxed_in": "r²SCAN", "starting_structure": "a calculated one from the Alexandria database"}, "values": {"sites": {"Sc1": {"Vzz_1e21_V_per_m2": 0.12, "asymmetry": 0.0, "Vzz_axis": "along c", "isotope": "45Sc", "quadrupole_coupling_size_MHz": 0.631, "highest_NQR_line_MHz": 0.135}, "Sc2": {"Vzz_1e21_V_per_m2": -1.37, "asymmetry": 0.08, "Vzz_axis": "towards a neighbouring P", "isotope": "45Sc", "quadrupole_coupling_size_MHz": 7.29, "highest_NQR_line_MHz": 1.56}, "P": {"Vzz_1e21_V_per_m2": -0.19, "asymmetry": 0.0}, "Te1": {"Vzz_1e21_V_per_m2": 8.48, "asymmetry": 0.0}, "Te2": {"Vzz_1e21_V_per_m2": 7.73, "asymmetry": 0.03}, "S": {"Vzz_1e21_V_per_m2": -1.1, "asymmetry": 0.54, "isotope": "33S", "quadrupole_coupling_size_MHz": 1.84, "highest_NQR_line_MHz": 0.962}}}, "ground_state": {"method": "r²SCAN", "program": "dft", "energy_above_hull_meV_per_atom": 42, "magnetic_order": "none"}, "notes_on_the_results": {"notes": ["At Sc1, a coarser mesh of k-points changes the gradient by 9%.", "At P, Te1, Te2 and S, a coarser mesh of k-points may change the gradient by up to a quarter, or by 0.04 × 10²¹ V/m² where it is small."]}, "run_times": {"this_property": ["r²SCAN single point with electric field gradients, 2 runs (16 atoms): 10 s (320 k-points) and 18 s (8×8×8 k-mesh) on 16 vCPUs."]}}